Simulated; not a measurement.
{"formula": "LiSrB3S6", "space_group": "Cc", "property": "infrared spectrum", "method": {"name": "r²SCAN, from the harmonic vibrations at Γ and the Born charges", "program": "dft", "known_error": "In our tests of r²SCAN on 200 measured infrared and Raman lines of 41 crystals, half of the frequencies were within 1.6% and nine in ten within 7%, soft ones worst, but no intensity was compared with a measurement."}, "notes": ["By symmetry, the optical modes are 31A′ + 32A″, seen in both Raman and infrared spectra.", "Only a few kinds of bond are examined in naming a mode's motion, so it may also stretch others.", "The lines are at their harmonic, transverse frequencies. Stability away from Γ wasn't calculated. Intensities are areas, averaged over directions and for a mole of the formula as it's written. A relative one has the largest as 100. Brackets give the direction of the field that is absorbed. Only the main shares of the kinetic energy are given.", "The remaining notes are on the crystal's structure and ground state.", "The gap in r²SCAN is typically 20 to 30% too narrow, by our tests."], "caution": "Some of these results are doubtful; see the notes after them.", "structure": {"cell": {"a": 15.004, "b": 8.747, "c": 7.938, "beta": 116.83}, "sites": [["Li", "4a", 0, 0.1065, 0], ["Sr", "4a", 0.1612, 0.3802, 0.4601], ["B", "4a", 0.2007, 0.0387, 0.8903], ["B", "4a", 0.3268, 0.3201, 0.9063], ["B", "4a", 0.4226, 0.0068, 0.9948], ["S", "4a", 0.0296, 0.392, 0.0381], ["S", "4a", 0.0872, 0.0488, 0.3564], ["S", "4a", 0.2043, 0.246, 0.8622], ["S", "4a", 0.3058, 0.0892, 0.4465], ["S", "4a", 0.3235, 0.4839, 0.343], ["S", "4a", 0.4422, 0.212, -0.0025]], "relaxed_in": "r²SCAN", "starting_structure": "a measured one from the Crystallography Open Database"}, "values": {"infrared_active_lines": 63, "strongest_line_cm-1": 872, "its_intensity_km_per_mol": 815, "total_intensity_km_per_mol": 4715, "highest_polar_longitudinal_frequency_cm-1": 964, "lines": [{"frequency_cm-1": 47, "symmetry": "A″ (∥ b)", "relative_intensity": 0, "raman_active": true, "kinetic_energy": "S 63%, Sr 28%"}, {"frequency_cm-1": 52, "symmetry": "A′ (⊥ b)", "relative_intensity": 0, "raman_active": true, "kinetic_energy": "S 86%", "motion": "bends B₃S₆ groups"}, {"frequency_cm-1": 61, "symmetry": "A″ (∥ b)", "relative_intensity": 0, "raman_active": true, "kinetic_energy": "S 84%", "motion": "bends B₃S₆ groups"}, {"frequency_cm-1": 63, "symmetry": "A′ (⊥ b)", "relative_intensity": 0, "raman_active": true, "kinetic_energy": "S 61%, Sr 28%"}, {"frequency_cm-1": 74, "symmetry": "A′ (⊥ b)", "relative_intensity": 1, "raman_active": true, "kinetic_energy": "S 81%"}, {"frequency_cm-1": 77, "symmetry": "A″ (∥ b)", "relative_intensity": 0, "raman_active": true, "kinetic_energy": "S 54%, Sr 40%"}, {"frequency_cm-1": 85, "symmetry": "A″ (∥ b)", "relative_intensity": 1, "raman_active": true, "kinetic_energy": "S 62%, Sr 28%"}, {"frequency_cm-1": 86, "symmetry": "A′ (⊥ b)", "relative_intensity": 0, "raman_active": true, "kinetic_energy": "S 61%, Sr 26%"}, {"frequency_cm-1": 90, "symmetry": "A″ (∥ b)", "relative_intensity": 3, "raman_active": true, "kinetic_energy": "S 67%, Sr 28%"}, {"frequency_cm-1": 93, "symmetry": "A′ (⊥ b)", "relative_intensity": 0, "raman_active": true, "kinetic_energy": "Sr 56%, S 38%"}, {"frequency_cm-1": 101, "symmetry": "A″ (∥ b)", "relative_intensity": 2, "raman_active": true, "kinetic_energy": "Sr 57%, S 37%"}, {"frequency_cm-1": 103, "symmetry": "A′ (⊥ b)", "relative_intensity": 7, "raman_active": true, "kinetic_energy": "S 50%, Sr 45%"}, {"frequency_cm-1": 114, "symmetry": "A′ (⊥ b)", "relative_intensity": 3, "raman_active": true, "kinetic_energy": "S 78%, Sr 17%", "motion": "turns B₃S₆ groups"}, {"frequency_cm-1": 121, "symmetry": "A″ (∥ b)", "relative_intensity": 3, "raman_active": true, "kinetic_energy": "S 73%, Sr 16%"}, {"frequency_cm-1": 121, "symmetry": "A′ (⊥ b)", "relative_intensity": 0, "raman_active": true, "kinetic_energy": "S 85%", "motion": "bends B₃S₆ groups"}, {"frequency_cm-1": 126, "symmetry": "A″ (∥ b)", "relative_intensity": 0, "raman_active": true, "kinetic_energy": "S 73%, Sr 20%"}, {"frequency_cm-1": 131, "symmetry": "A′ (⊥ b)", "relative_intensity": 0, "raman_active": true, "kinetic_energy": "S 87%", "motion": "turns B₃S₆ groups"}, {"frequency_cm-1": 145, "symmetry": "A″ (∥ b)", "relative_intensity": 0, "raman_active": true, "kinetic_energy": "S 75%", "motion": "turns B₃S₆ groups"}, {"frequency_cm-1": 152, "symmetry": "A″ (∥ b)", "relative_intensity": 0, "raman_active": true, "kinetic_energy": "S 90%"}, {"frequency_cm-1": 160, "symmetry": "A′ (⊥ b)", "relative_intensity": 12, "raman_active": true, "kinetic_energy": "S 69%, Sr 29%"}, {"frequency_cm-1": 165, "symmetry": "A″ (∥ b)", "relative_intensity": 1, "raman_active": true, "kinetic_energy": "S 81%"}, {"frequency_cm-1": 204, "symmetry": "A″ (∥ b)", "relative_intensity": 0, "raman_active": true, "kinetic_energy": "S 81%", "motion": "bends B₃S₆ groups"}, {"frequency_cm-1": 205, "symmetry": "A′ (⊥ b)", "relative_intensity": 0, "raman_active": true, "kinetic_energy": "S 78%, Li 17%", "motion": "bends B₃S₆ groups"}, {"frequency_cm-1": 209, "symmetry": "A′ (⊥ b)", "relative_intensity": 2, "raman_active": true, "kinetic_energy": "S 81%", "motion": "bends B₃S₆ groups"}, {"frequency_cm-1": 210, "symmetry": "A″ (∥ b)", "relative_intensity": 0, "raman_active": true, "kinetic_energy": "S 80%, Li 15%", "motion": "bends B₃S₆ groups"}, {"frequency_cm-1": 228, "symmetry": "A′ (⊥ b)", "relative_intensity": 15, "raman_active": true, "kinetic_energy": "Li 65%, S 32%"}, {"frequency_cm-1": 238, "symmetry": "A″ (∥ b)", "relative_intensity": 9, "raman_active": true, "kinetic_energy": "Li 76%, S 20%"}, {"frequency_cm-1": 248, "symmetry": "A′ (⊥ b)", "relative_intensity": 1, "raman_active": true, "kinetic_energy": "S 82%", "motion": "bends B₃S₆ groups"}, {"frequency_cm-1": 248, "symmetry": "A″ (∥ b)", "relative_intensity": 4, "raman_active": true, "kinetic_energy": "S 83%", "motion": "bends B₃S₆ groups"}, {"frequency_cm-1": 250, "symmetry": "A″ (∥ b)", "relative_intensity": 0, "raman_active": true, "kinetic_energy": "S 78%", "motion": "bends B₃S₆ groups"}, {"frequency_cm-1": 251, "symmetry": "A′ (⊥ b)", "relative_intensity": 7, "raman_active": true, "kinetic_energy": "S 76%", "motion": "bends B₃S₆ groups"}, {"frequency_cm-1": 293, "symmetry": "A″ (∥ b)", "relative_intensity": 0, "raman_active": true, "kinetic_energy": "S 86%", "motion": "bends B₃S₆ groups"}, {"frequency_cm-1": 296, "symmetry": "A′ (⊥ b)", "relative_intensity": 0, "raman_active": true, "kinetic_energy": "S 84%", "motion": "bends B₃S₆ groups"}, {"frequency_cm-1": 317, "symmetry": "A″ (∥ b)", "relative_intensity": 2, "raman_active": true, "kinetic_energy": "Li 80%, S 20%"}, {"frequency_cm-1": 320, "symmetry": "A′ (⊥ b)", "relative_intensity": 19, "raman_active": true, "kinetic_energy": "Li 76%, S 20%"}, {"frequency_cm-1": 322, "symmetry": "A″ (∥ b)", "relative_intensity": 10, "raman_active": true, "kinetic_energy": "S 69%, Li 22%"}, {"frequency_cm-1": 324, "symmetry": "A′ (⊥ b)", "relative_intensity": 0, "raman_active": true, "kinetic_energy": "S 85%", "motion": "bends B₃S₆ groups"}, {"frequency_cm-1": 334, "symmetry": "A′ (⊥ b)", "relative_intensity": 20, "raman_active": true, "kinetic_energy": "Li 80%, S 19%"}, {"frequency_cm-1": 335, "symmetry": "A″ (∥ b)", "relative_intensity": 14, "raman_active": true, "kinetic_energy": "Li 61%, S 35%"}, {"frequency_cm-1": 396, "symmetry": "A′ (⊥ b)", "relative_intensity": 4, "raman_active": true, "kinetic_energy": "B 82%, S 17%", "motion": "bends B₃S₆ groups"}, {"frequency_cm-1": 404, "symmetry": "A″ (∥ b)", "relative_intensity": 0, "raman_active": true, "kinetic_energy": "B 81%, S 19%", "motion": "bends B₃S₆ groups"}, {"frequency_cm-1": 420, "symmetry": "A′ (⊥ b)", "relative_intensity": 1, "raman_active": true, "kinetic_energy": "B 62%, S 37%", "motion": "bends B₃S₆ groups"}, {"frequency_cm-1": 423, "symmetry": "A″ (∥ b)", "relative_intensity": 0, "raman_active": true, "kinetic_energy": "S 60%, B 40%", "motion": "bends B₃S₆ groups"}, {"frequency_cm-1": 430, "symmetry": "A′ (⊥ b)", "relative_intensity": 0, "raman_active": true, "kinetic_energy": "B 67%, S 33%", "motion": "bends B₃S₆ groups"}, {"frequency_cm-1": 433, "symmetry": "A″ (∥ b)", "relative_intensity": 0, "raman_active": true, "kinetic_energy": "B 91%", "motion": "bends B₃S₆ groups"}, {"frequency_cm-1": 443, "symmetry": "A″ (∥ b)", "relative_intensity": 0, "raman_active": true, "kinetic_energy": "B 56%, S 44%", "motion": "bends B₃S₆ groups"}, {"frequency_cm-1": 444, "symmetry": "A′ (⊥ b)", "relative_intensity": 0, "raman_active": true, "kinetic_energy": "B 56%, S 44%", "motion": "bends B₃S₆ groups"}, {"frequency_cm-1": 481, "symmetry": "A″ (∥ b)", "relative_intensity": 0, "raman_active": true, "kinetic_energy": "S 98%", "motion": "stretches B–S"}, {"frequency_cm-1": 482, "symmetry": "A′ (⊥ b)", "relative_intensity": 0, "raman_active": true, "kinetic_energy": "S 98%", "motion": "stretches B–S"}, {"frequency_cm-1": 484, "symmetry": "A″ (∥ b)", "relative_intensity": 0, "raman_active": true, "kinetic_energy": "S 98%", "motion": "stretches B–S"}, {"frequency_cm-1": 484, "symmetry": "A′ (⊥ b)", "relative_intensity": 0, "raman_active": true, "kinetic_energy": "S 99%", "motion": "stretches B–S"}, {"frequency_cm-1": 815, "symmetry": "A″ (∥ b)", "relative_intensity": 1, "raman_active": true, "kinetic_energy": "B 77%, S 23%", "motion": "stretches B–S antisymmetrically"}, {"frequency_cm-1": 815, "symmetry": "A′ (⊥ b)", "relative_intensity": 0, "raman_active": true, "kinetic_energy": "B 77%, S 23%", "motion": "stretches B–S antisymmetrically"}, {"frequency_cm-1": 872, "symmetry": "A′ (⊥ b)", "relative_intensity": 75, "raman_active": true, "kinetic_energy": "B 83%, S 17%", "motion": "stretches B–S"}, {"frequency_cm-1": 872, "symmetry": "A″ (∥ b)", "relative_intensity": 100, "raman_active": true, "kinetic_energy": "B 82%, S 18%", "motion": "stretches B–S"}, {"frequency_cm-1": 882, "symmetry": "A″ (∥ b)", "relative_intensity": 37, "raman_active": true, "kinetic_energy": "B 82%, S 18%", "motion": "stretches B–S"}, {"frequency_cm-1": 889, "symmetry": "A′ (⊥ b)", "relative_intensity": 100, "raman_active": true, "kinetic_energy": "B 82%, S 18%", "motion": "stretches B–S"}, {"frequency_cm-1": 918, "symmetry": "A′ (⊥ b)", "relative_intensity": 3, "raman_active": true, "kinetic_energy": "B 86%", "motion": "stretches B–S"}, {"frequency_cm-1": 922, "symmetry": "A″ (∥ b)", "relative_intensity": 58, "raman_active": true, "kinetic_energy": "B 86%", "motion": "stretches B–S"}, {"frequency_cm-1": 927, "symmetry": "A″ (∥ b)", "relative_intensity": 9, "raman_active": true, "kinetic_energy": "B 86%", "motion": "stretches B–S"}, {"frequency_cm-1": 936, "symmetry": "A′ (⊥ b)", "relative_intensity": 7, "raman_active": true, "kinetic_energy": "B 86%", "motion": "stretches B–S"}, {"frequency_cm-1": 945, "symmetry": "A″ (∥ b)", "relative_intensity": 0, "raman_active": true, "kinetic_energy": "B 86%", "motion": "stretches B–S"}, {"frequency_cm-1": 948, "symmetry": "A′ (⊥ b)", "relative_intensity": 37, "raman_active": true, "kinetic_energy": "B 87%", "motion": "stretches B–S"}]}, "ground_state": {"method": "r²SCAN", "program": "dft", "energy_above_hull_meV_per_atom": 0, "magnetic_order": "none"}, "notes_on_the_results": {"notes": ["The second strongest line, at 889 cm⁻¹, is 100% as strong as the strongest, so a small error could make them change places.", "The Born charges, as means over directions and each element's atoms, are 1.17 for Li, 2.52 for Sr, 1.47 for B and −1.35 for S. A line's dipole needn't follow from the mean Born charges, since their principal values run from 0.04 to 2.56 for B and from −2.68 to −0.20 for S."]}, "run_times": {"this_property": ["r²SCAN DFPT Γ-point phonons, permittivity and Born charges with their ground state (22 atoms, 24 k-points, further k-points of its own for the field's response): 74 s on 16 vCPUs (AMD EPYC)."]}}